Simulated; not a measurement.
{"formula": "Rb6ZnFeO5", "space_group": "Cm", "property": "band gap", "method": {"name": "HSE06, without phonons or spin–orbit coupling", "program": "dft", "known_error": "In our tests on 44 magnetic insulators of 3d metals, HSE06 missed the measured gap, mostly an edge of absorption, by 0.7 eV on average, and was usually too wide."}, "notes": ["Whether the gap is direct is judged in the zone of the magnetic cell, which is twice as large as the crystal's primitive cell and folds its bands.", "The remaining notes are on the crystal's structure and ground state.", "r²SCAN+U can choose the wrong magnetic order, or give one to a crystal that really has none."], "values": {"band_gap_eV": 2.23, "gap_type": "indirect", "least_direct_gap_eV": 2.32, "sizes_of_the_largest_moments_within_atomic_spheres_μB": {"Fe": 3.28, "O": 0.14}}, "structure": {"cell": {"a": 7.136, "b": 11.894, "c": 6.908, "beta": 93.73}, "sites": [["Rb", "2a", 0, 0, 0], ["Rb", "2a", 0.2913, 0, 0.6476], ["Rb", "4b", 0.1298, 0.2613, 0.326], ["Rb", "4b", 0.1374, 0.2885, 0.8235], ["Zn", "2a", 0.4268, 0, 0.1547], ["Fe", "2a", 0.8293, 0, 0.52], ["O", "2a", 0.5859, 0, 0.3905], ["O", "4b", 0.338, 0.1368, 0.0498], ["O", "4b", 0.4421, 0.3652, 0.6005]], "relaxed_in": "r²SCAN+U (U = 2.5 eV on Fe)", "starting_structure": "a calculated one from the Open Quantum Materials Database"}, "ground_state": {"method": "r²SCAN+U", "program": "dft", "energy_above_hull_meV_per_atom": 5, "band_gap_eV": 1.67, "magnetic_order": "antiferromagnetic"}, "run_times": {"this_property": ["HSE06 single point with band energies (26 atoms, 18 k-points, bands at 4 k-points, spin-polarised): 1.7 min on 32 vCPUs (Intel Xeon)."]}}